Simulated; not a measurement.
{"formula": "C6H13Cl2Fe2NO11", "space_group": "Cc", "property": "magnetic ordering temperature, exchange couplings and magnons", "method": {"name": "r²SCAN+U+rVV10 (U = 2.5 eV on Fe) fit to collinear orders' energies, with a classical Monte Carlo", "program": "The DFT code and UppASD 6.0.2", "known_error": "On oxides and fluorides with a U it was mostly too low, and came within a quarter of the measured ordering temperature for 7 of 9 in our first test but only 1 of 11 in a second, where it gave 0.1 to 2 times the measured one, and it was far too high for a ferromagnetic iodide."}, "notes": ["The couplings are from the energies of collinear orders, with the relaxed crystal held. 13 runs were made, in cells of up to 140 atoms. The k-meshes have 6 to 12 points.", "The Curie–Weiss temperature is much rougher than an ordering temperature, and can have the wrong sign where couplings compete.", "A coupling's neighbours are the number of such pairs that an atom of its first site has, on average.", "With the same couplings, quantum spins S would have mean-field and Curie–Weiss temperatures (S + 1)/S times as large as these classical ones.", "With a U the couplings and magnons may still be too strong. Classical spins order too low, which can hide that in the temperature.", "An element's sites are numbered as they come in the structure.", "The remaining notes are on the crystal's structure and ground state.", "In our tests on oxides, the gap in r²SCAN with a U missed measured ones by 0.5 eV on average, and was about as often too wide as too narrow.", "r²SCAN+U+rVV10 can choose the wrong magnetic order, or give one to a crystal that really has none."], "structure": {"cell": {"a": 9.024, "b": 14.482, "c": 12.971, "beta": 113}, "sites": [["N", "4a", 0.0027, 0.1112, 0.0004], ["H", "4a", 0.0353, 0.2426, 0.9464], ["H", "4a", -0.0108, 0.0725, 0.9306], ["H", "4a", 0.072, 0.0583, 0.3749], ["H", "4a", 0.1231, 0.1113, 0.0513], ["H", "4a", 0.161, 0.4273, 0.5591], ["H", "4a", 0.1924, 0.323, 0.4045], ["H", "4a", 0.2424, 0.2194, 0.3548], ["H", "4a", 0.2796, 0.3262, 0.3034], ["H", "4a", 0.3285, 0.5516, 0.5856], ["H", "4a", 0.389, 0.4217, 0.8404], ["H", "4a", 0.4469, 0.2588, 0.5464], ["H", "4a", 0.4403, 0.4223, 0.5416], ["H", "4a", 0.3909, 0.4873, 0.6931], ["Fe", "4a", 0.0325, 0.2988, 0.6205], ["Fe", "4a", 0.4083, 0.0395, 0.8999], ["C", "4a", 0.0589, 0.4296, 0.7912], ["C", "4a", 0.1655, 0.1677, 0.7912], ["C", "4a", 0.2804, 0.2906, 0.3778], ["C", "4a", 0.2905, 0.1833, 0.7399], ["C", "4a", 0.3783, 0.0847, 0.2238], ["C", "4a", 0.4462, 0.2916, 0.4706], ["O", "4a", 0.0374, 0.2124, 0.7512], ["O", "4a", 0.0615, 0.3902, 0.5222], ["O", "4a", 0.098, 0.4788, 0.8774], ["O", "4a", 0.1526, 0.3908, 0.755], ["O", "4a", 0.202, 0.1101, 0.8698], ["O", "4a", 0.255, 0.2424, 0.6627], ["O", "4a", 0.2837, 0.0419, 0.2553], ["O", "4a", 0.3356, 0.4881, 0.6107], ["O", "4a", 0.3401, 0.1392, 0.1416], ["O", "4a", 0.4153, 0.1359, 0.7794], ["O", "4a", 0.4649, 0.4668, 0.8345], ["Cl", "4a", 0.344, 0.065, 0.5079], ["Cl", "4a", 0.3815, 0.307, 0.9923]], "relaxed_in": "r²SCAN+U+rVV10 (U = 2.5 eV on Fe)", "starting_structure": "a measured one from the Crystallography Open Database"}, "values": {"curie_temperature_K": 89, "mean_field_temperature_K": 247, "curie_weiss_temperature_K": -252, "model_keeps_the_order": true, "magnon_bandwidth_meV": 24, "mean_spins_with_what_they_induce_μB": {"Fe1": 5.0, "Fe2": 5.0}, "chief_couplings": [{"pair": "Fe1–Fe2", "distance_Å": 3.52, "neighbours": 1, "spins": "opposed", "J_meV": -42.7}, {"pair": "Fe1–Fe2", "distance_Å": 5.4, "neighbours": 1, "spins": "opposed", "J_meV": -11.9}, {"pair": "Fe1–Fe2", "distance_Å": 5.45, "neighbours": 1, "spins": "opposed", "J_meV": -9.7}, {"pair": "Fe1–Fe2", "distance_Å": 7.16, "neighbours": 1, "spins": "opposed", "J_meV": -0.27}, {"pair": "Fe1–Fe1", "distance_Å": 6.45, "neighbours": 2, "spins": "parallel", "J_meV": -0.41}, {"pair": "Fe2–Fe2", "distance_Å": 6.59, "neighbours": 2, "spins": "parallel", "J_meV": -0.23}]}, "ground_state": {"method": "r²SCAN+U+rVV10", "program": "dft", "energy_above_hull_meV_per_atom": 101, "magnetic_order": "ferrimagnetic"}, "notes_on_the_results": {"notes": ["They are fitted to E = −Σ J e·e over pairs of unit vectors, so a positive J favours parallel spins. There are 7 couplings, out to 7.2 Å, which take in those of longer bonds. Of the couplings, 1 is too small to tell from none, and taken as none. The fit misses the energies by 0.10 meV per spin, where those energies span 65 meV per spin.", "All of one atom's couplings add up to: Fe1 +63.7, Fe2 +64.1 meV. In such a sum each counts as positive where it favours this order. In the model, parallel spins lie 65 meV per spin above this order, with the structure held.", "In the model this order is stable against every small turn, so no spiral, canting or other order lies lower.", "The magnons are from linear spin-wave theory without anisotropy, and long waves travel at 11 km/s in the fastest direction and 5.1 in the slowest.", "The remaining notes are on the crystal's structure and ground state.", "Its opposed Fe moments are equal, as in an antiferromagnet, and it counts as ferrimagnetic only because no symmetry relates their sites."]}, "run_times": {"this_property": ["r²SCAN+U+rVV10 single point, 13 runs (spin-polarised): from 30 s (70 atoms, 12 k-points) to 59 s (140 atoms, 8 k-points) on 16 vCPUs (AMD EPYC), summing to 8.9 min.", "UppASD, classical Heisenberg Monte Carlo temperature scan with the model's ground state and spin waves (4 spins and 12 couplings per cell, supercells of some thousands of spins): 20 s on 16 vCPUs (AMD EPYC).", "Together these used 2.5 vCPU-hours."]}}